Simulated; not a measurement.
{"formula": "MgGaF5", "space_group": "P2_12_12_1", "property": "spin–orbit splittings at the band edges", "method": {"name": "r²SCAN with spin–orbit coupling", "program": "dft", "known_error": "In our tests on 11 semiconductors with no atom heavier than tellurium, r²SCAN's split-off energies were typically 5% under the measured ones (in Carrier and Wei, arXiv:cond-mat/0403409), while its gaps are usually too narrow, and its spin splittings have had only one test against measurement (Sakano et al., arXiv:1205.3005)."}, "notes": ["The bands, and so the gap, were made self-consistent with spin–orbit coupling, with no atom moved.", "Coordinates of k are in the reciprocal axes of the conventional cell.", "The remaining notes are on the crystal's structure and ground state.", "The gap of a halide in r²SCAN is typically 25 to 35% too narrow, by our tests."], "values": {"r²SCAN_gap_without_the_coupling_eV": 6.61, "r²SCAN_gap_with_the_coupling_eV": 6.61, "valence_top_at": "near k = (0, 0.12, 0)", "conduction_bottom_at": "Γ", "valence_spin_splitting_meV": 1, "conduction_spin_splitting_meV": 0, "conduction_spin_splitting_coefficient_α_eV_Å": "under 0.05"}, "structure": {"cell": {"a": 4.717, "b": 5.383, "c": 12.34}, "sites": [["Mg", "4a", 0.2357, 0.1556, 0.1107], ["Ga", "4a", 0.2381, 0.8481, 0.8912], ["F", "4a", 0.059, 0.8383, 0.0466], ["F", "4a", 0.0705, 0.5498, 0.8636], ["F", "4a", 0.0768, 0.5364, 0.6386], ["F", "4a", 0.0969, 0.1158, 0.2575], ["F", "4a", 0.0948, 0.8577, 0.4519]], "relaxed_in": "r²SCAN", "starting_structure": "a guess, made by putting other elements into another crystal's structure, and relaxing or resizing it with learned potentials"}, "ground_state": {"method": "r²SCAN", "program": "dft", "energy_above_hull_meV_per_atom": 37, "magnetic_order": "none"}, "notes_on_the_results": {"notes": ["Without the coupling, neither edge is a threefold level that lies clear of the other bands, so no split-off energy is given.", "Spins at the valence edge: the band's two branches lie within 1 meV of each other. The edge lies 0.146 Å⁻¹ from Γ, where time reversal makes them meet, and 5.3 meV higher than the band there. That is more than the splitting, so the edge has been moved by something else, and no linear coefficient describes it.", "Spins at the conduction edge: the band's two branches lie within 1 meV of each other. Near Γ they have no splitting that is linear in k, or one with a coefficient under 0.05 eV Å."]}, "run_times": {"this_property": ["r²SCAN+SOC single point with band energies (28 atoms, 32 k-points, with a search for the band edges over many further k-points): 88 s on 16 vCPUs (AMD EPYC)."]}}